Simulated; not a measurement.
{"formula": "Pt5Au", "space_group": "C2/m", "property": "optical response and colour of a metal", "method": {"name": "r²SCAN", "program": "dft", "known_error": "In our tests on 21 metals, its reflectance near 633 nm missed the measured one by 4 percentage points in the median, but by 19 to 28 in copper, TiN and AuAl₂, and in an earlier test by 38 in VN."}, "notes": ["The spectrum is that of independent particles, without local fields or spin–orbit coupling. The free electrons' damping isn't calculated, but taken as 0.1 eV. The transitions between bands are smeared by 0.1 eV, and their lifetimes, which would smooth peaks and dips, are left out.", "A reflectance is a flat surface's at normal incidence, and the colour is that of its mirror reflection in daylight. They and ε are means over polarisations. The film is free-standing and has that mean ε, and the sunlight is AM1.5G. The sphere is far smaller than the wavelength, and a value for a range is a mean over photon energy.", "The lowest plasmon is taken as the first energy at which ε₁ rises through zero with an ε₂ under 2, or under 5 if that zero is sharp."], "caution": "The crystal's structure or ground state is in some doubt; see the notes after the results.", "values": {"unscreened_plasma_energy_of_free_electrons_eV": 6.3, "least_unscreened_plasma_energy_over_polarisations_eV": 5.35, "polarisation_of_plasmon_and_onset": "in the direction in which the crystal conducts best", "lowest_plasmon_eV": null, "interband_onset_eV": null, "reflectance_percent": {"450 nm": 68, "550 nm": 74, "633 nm": 76, "650 nm": 77}, "permittivity_at_633_nm": {"ε1": -21, "ε2": 20}, "interband_ε2": {"0.5 eV": 163, "0.75 eV": 82, "1 eV": 52, "1.25 eV": 35, "1.5 eV": 28, "2 eV": 19, "3 eV": 11, "5 eV": 4.6}, "plasmonic_quality_−ε1/ε2_at_633_nm": 1.0, "colour_CIELAB": {"L*": 89, "a*": 0, "b*": 4, "C*": 4}, "sunlight_absorbed_by_an_opaque_piece_percent": 21, "daylight_through_a_10_nm_film_percent": 20, "width_of_hyperbolic_range_eV": 0.0, "absorption_of_a_small_sphere_in_water_um2_per_um3": {"400 to 700 nm": 13, "700 to 1350 nm": 2.1}, "mean_interband_ε2_from_800_to_2500_nm": 61}, "structure": {"cell": {"a": 9.342, "b": 2.785, "c": 7.962, "beta": 115.15}, "sites": [["Pt", "2a", 0, 0, 0], ["Pt", "4i", 0.3308, 0, 0.6704], ["Pt", "4i", 0.3352, 0, 0.1628], ["Au", "2c", 0, 0, 0.5]], "relaxed_in": "r²SCAN", "starting_structure": "a calculated one from the Alexandria database"}, "ground_state": {"method": "r²SCAN", "program": "dft", "energy_above_hull_meV_per_atom": 41, "magnetic_order": "none"}, "notes_on_the_results": {"notes": ["The free electrons' plasma energy is 6.30 eV (7.0 along b, 6.5 at 43° from c and 5.3 at 17° from a). The plasmon is given for light polarised in the direction in which the crystal conducts best. That polarisation's ε₁ first rises through zero at 5.99 eV, but with an ε₂ of 3.7 that is too damped to count as a plasmon. With such a loss a zero counts only if its width is under a fifth of its energy, and this one's width is 3.38 eV. That polarisation has no plasmon up to 24 eV.", "For light polarised in the direction in which the crystal conducts best, the ε₂ of the transitions between bands is already over 1 at 0.3 eV, the lowest energy that is looked at, so no onset is given.", "At 633 nm, depending on the polarisation, the reflectance runs from 75 to 77%, a contrast of 2 points.", "The absorption of a small sphere of it in water has no strong, clear peak between 0.5 and 5 eV, but rises to 105 μm² per μm³ by 5 eV. The sphere's plasmon needs ε₁ near −3.5 and a small ε₂.", "From 5.85 eV to 5.98 eV, ε₁ is negative for one polarisation and positive for another. But to count as hyperbolic it has to be larger in size than ε₂ in both, and no such range is 0.05 eV wide. Within that stretch it comes nearest at 5.91 eV, where ε is −0.17 + 3.8i along b and 0.16 + 3.6i nearly perpendicular to the bc plane.", "The remaining notes are on the crystal's structure and ground state.", "Another structure of this formula, one from Alexandria in space group P4/mmm, lies 15 meV per atom below the crystal."]}, "run_times": {"this_property": ["r²SCAN single point with independent-particle optics (6 atoms, 735 k-points, 111 bands, k·p interpolation between the k-points): 2.8 min on 4 vCPUs (Intel Xeon)."]}}